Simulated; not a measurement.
{"material": "WGe₂ on CdSe(0001)", "family": "semiconductors under one contact", "design": {"semiconductor": "CdSe", "face": "(0001)", "contact": "WGe2"}, "name": "WGe₂ on CdSe(0001)", "semiconductor": "CdSe", "semiconductor_face": "(0001)", "contact": "WGe2", "contact_structure": "MoSi₂ type", "contact_space_group": "I4/mmm", "spin": "none, so any magnetic order is left out", "terminating_element": null, "segregated_element": null, "method": "Periodic cells of alternating semiconductor and contact, each with two interfaces and its own orientation of the contact, which takes the strain. The learned potential PET-MAD chose each cell's endings and arrangement. Our DFT code then relaxed all but the semiconductor's middle in r²SCAN (PAW, 480 eV). A barrier joins r²SCAN's Fermi level to the bulk's HSE06 band edges through the electrostatic potential in that middle, with spin–orbit coupling in the valence edge. It is the named face's, and the interface energy is the mean of that face's and the opposite one's. The interface energy is against the bulk semiconductor and the strained contact, whose strain energy is the learned potential's, at the chemical potentials given, which are in the middle of any range that is left free, and against the pure element for any added atoms. That with no reservoir has each cell at the potentials that favour it least, of those that the two crystals allow. A relaxation has settled once its forces are under 0.12 eV/Å and the next step promises under 0.03 eV, or once they are under 0.35 eV/Å and two steps have gained under 0.03 eV.", "check_against_measurements": {"summary": "The calculated electron barriers were compared with 84 published values, for cleanly laid metals and a few silicides on 16 semiconductors, and their difference between two semiconductors under one contact was 0.42 eV off (root mean square), or 0.38 eV without two partly finished cases. Diamond, SiC, GaN and ZnO were then set aside, as their barriers had been 0.6 to 1.2 eV off in separate checks of changing the contact, and on the other eleven it was 0.30 eV off, against 0.58 eV for predicting none, with barriers that were 0.16 eV too low on average, and nearly 0.4 eV on ZnS, ZnTe and CdTe. The difference between two contacts on one III–V crystal was worse than predicting none, and so was that between two nitrides or other such compounds on Si or Ge. On Ge, counting a later comparison, six of the seven contacts that were calculated under 0.35 eV measure 0.49 to 0.60. The ordered alloys, InAs, GaSb, AlSb, AlP, BP, BAs, BeTe, CdSe, the polar faces of CdS, compound contacts on any of these but Si and Ge, hole barriers, interface energies and the effect of changing the face are unchecked.", "properties": {"electron barrier": {"bar": "missed, with an error in a change of 0.42 eV, against a bar of 0.40 and 1.50 for predicting no change, once two partly finished cases are counted", "least_change_taken_as_resolved": "0.45 eV"}}, "failed": {"a barrier's change between two contacts on one III–V crystal": "an error in a change of 0.22 eV, against a bar of 0.40 and 0.17 for predicting no change", "a barrier's change between two nitrides or other such compounds on Si or Ge": "an error in a change of 0.36 eV, against a bar of 0.40 and 0.26 for predicting no change"}}, "notes": ["with one cell, the barrier is that of the arrangement found, and another search could give a different one", "on this polar face the barrier is rough, as the potential's slope in the semiconductor's middle is followed in a straight line to the face", "every interface is clean and at 0 K; the search lets the outer 3 to 4 Å of each crystal mix, which for a reactive metal can take up most or all of the contact, as that may be only 11 Å thick", "the search is short and can miss the lowest arrangement, and the barriers have no image lowering or band bending", "the k-mesh is shifted to leave out the zone's centre, so states at a band's very edge aren't sampled; a negative barrier means that the Fermi level lies in the band, and its size is rough", "VASP supplied the band edges' small steps from the k-mesh to the true extrema, and the spin–orbit shift", "the search could add or remove outer atoms, so the element that meets the contact needn't be the one that usually ends this face"], "caution": "Some of these results are doubtful; see the notes after them.", "electron_barrier_eV": -0.6, "hole_barrier_eV": 2.02, "hse06_band_gap_eV": 1.41, "interface_energy_J_per_m2": 1.0, "interface_energy_with_no_reservoir_J_per_m2": 1.44, "values_are": "means over the cells", "cells_without_a_result": 0, "barrier_standard_error_eV": 0.14, "barrier_standard_error_is": "from the 0.14 eV by which such a contact's cells usually scatter", "chemical_potentials_against_the_elements_eV": {"Cd": -0.76, "Se": -0.76, "W": 0.13, "Ge": 0.13}, "cells": [{"contact_face": "(110)", "contact_strains_percent": [6.8, 6.3], "area_angstrom2": 65.4, "formula": "Cd28Ge35Se32W14", "electron_barrier_eV": -0.6, "hole_barrier_eV": 2.02, "interface_energy_J_per_m2": 1.0, "rough_electron_barrier_at_the_opposite_face_eV": 0.22, "k_mesh": [4, 4, 1], "largest_force_eV_per_angstrom": 0.042, "relaxation_settled": true, "thickest_mixed_layer_angstrom": 0.0, "contact_atoms": 49, "contact_atoms_over_3.6_angstrom_from_the_semiconductors": 36, "structure_from_the_learned_potential": {"lattice_angstrom": [[8.692, 0.0, 0.0], [-4.346, 7.528, 0.0], [0.247, -2.008, 39.932]], "species": ["Ge", "Ge", "Ge", "Ge", "Ge", "W", "Ge", "W", "W", "Ge", "Ge", "Ge", "Ge", "Ge", "Ge", "Se", "Se", "Se", "Se", "Cd", "Cd", "Cd", "Cd", "Se", "Se", "Se", "Se", "Cd", "Cd", "Cd", "Cd", "Se", "Se", "Se", "Se", "Cd", "Cd", "Cd", "Cd", "Se", "Se", "Se", "Se", "Cd", "Cd", "Cd", "Cd", "Se", "Se", "Se", "Se", "Cd", "Cd", "Cd", "Cd", "Se", "Se", "Se", "Se", "Cd", "Cd", "Cd", "Cd", "Se", "Se", "Se", "Se", "Cd", "Cd", "Cd", "Cd", "Se", "Se", "Se", "Se", "Ge", "Ge", "Ge", "W", "W", "Ge", "Ge", "W", "W", "W", "Ge", "Ge", "Ge", "Ge", "Ge", "Ge", "Ge", "Ge", "Ge", "Ge", "Ge", "Ge", "W", "W", "W", "Ge", "Ge", "Ge", "Ge", "Ge", "Ge", "W", "W", "W"], "cartesian_positions_angstrom": [[1.89, 4.678, -17.647], [6.324, 2.028, -17.57], [0.481, 7.13, -17.6], [0.312, 2.078, -17.504], [-2.126, 6.953, -17.314], [-0.862, 4.57, -17.56], [4.548, 4.716, -17.252], [3.232, 7.09, -17.487], [3.577, 2.027, -17.46], [6.252, 3.822, -15.625], [0.623, 0.378, -15.582], [1.98, 2.814, -15.591], [0.41, 4.981, -15.371], [4.862, 1.684, -15.134], [1.928, 7.045, -15.098], [-2.151, 6.18, -13.037], [-0.171, 2.548, -12.926], [4.222, 2.386, -12.8], [2.345, 6.435, -12.706], [1.964, 3.802, -12.084], [6.436, 3.786, -11.895], [-0.1, 7.353, -11.883], [0.302, 0.145, -11.914], [2.172, 3.789, -9.394], [0.006, 7.512, -9.257], [6.485, 3.758, -9.255], [0.038, 0.028, -9.274], [2.21, 6.27, -8.415], [4.301, 2.513, -8.41], [-2.173, 6.265, -8.396], [0.018, 2.546, -8.419], [2.173, 6.273, -5.757], [4.346, 2.509, -5.757], [-2.173, 6.273, -5.757], [0.0, 2.509, -5.757], [0.0, 0.0, -4.877], [6.519, 3.764, -4.877], [0.0, 7.528, -4.877], [2.173, 3.764, -4.877], [0.0, 0.0, -2.212], [6.519, 3.764, -2.212], [0.0, 7.528, -2.212], [2.173, 3.764, -2.212], [2.173, 6.273, -1.332], [4.346, 2.509, -1.332], [-2.173, 6.273, -1.332], [0.0, 2.509, -1.332], [2.173, 6.273, 1.332], [4.346, 2.509, 1.332], [-2.173, 6.273, 1.332], [0.0, 2.509, 1.332], [0.0, 0.0, 2.212], [6.519, 3.764, 2.212], [0.0, 7.528, 2.212], [2.173, 3.764, 2.212], [0.0, 0.0, 4.877], [6.519, 3.764, 4.877], [0.0, 7.528, 4.877], [2.173, 3.764, 4.877], [2.173, 6.273, 5.757], [4.346, 2.509, 5.757], [-2.173, 6.273, 5.757], [0.0, 2.509, 5.757], [2.081, 6.289, 8.412], [4.362, 2.55, 8.405], [-2.143, 6.183, 8.532], [0.057, 2.571, 8.464], [0.0, -0.009, 8.92], [4.306, 0.093, 9.291], [2.227, 3.807, 9.33], [6.538, 3.642, 9.45], [7.65, 0.327, 11.548], [2.886, 4.139, 11.878], [4.115, 0.42, 12.034], [6.056, 3.425, 12.095], [2.877, 2.178, 13.291], [0.429, 1.177, 13.346], [-0.666, 3.428, 13.452], [6.161, 1.155, 13.561], [3.227, 6.266, 13.524], [0.682, 6.068, 13.566], [-2.702, 5.894, 13.548], [-0.838, 5.103, 15.47], [8.13, 0.086, 15.596], [3.53, 2.478, 15.723], [4.748, 4.87, 15.451], [6.516, 2.688, 15.549], [2.126, 4.871, 15.54], [2.212, 0.054, 15.628], [4.926, 0.155, 15.61], [0.775, 2.49, 15.851], [-2.159, 5.074, 17.823], [6.632, 0.062, 17.798], [2.32, 2.563, 18.008], [0.608, 5.114, 17.832], [0.772, -0.091, 17.92], [5.063, 2.58, 17.878], [3.623, 5.096, 17.854], [3.676, 0.003, 17.897], [-0.864, 2.691, 17.844], [2.3, -0.016, 20.256], [6.493, 2.65, 20.253], [2.249, 5.106, 20.1], [5.079, 0.131, 20.132], [0.561, 2.522, 20.055], [5.044, 5.071, 20.251], [8.023, 0.037, 20.135], [3.718, 2.533, 20.207], [-0.79, 5.07, 20.16]]}, "structure_relaxed_in_r2scan": {"lattice_angstrom": [[8.692, 0.0, 0.0], [-4.346, 7.528, 0.0], [0.185, -2.06, 39.979]], "species": ["Ge", "Ge", "Ge", "Ge", "Ge", "W", "Ge", "W", "W", "Ge", "Ge", "Ge", "Ge", "Ge", "Ge", "Se", "Se", "Se", "Se", "Cd", "Cd", "Cd", "Cd", "Se", "Se", "Se", "Se", "Cd", "Cd", "Cd", "Cd", "Se", "Se", "Se", "Se", "Cd", "Cd", "Cd", "Cd", "Se", "Se", "Se", "Se", "Cd", "Cd", "Cd", "Cd", "Se", "Se", "Se", "Se", "Cd", "Cd", "Cd", "Cd", "Se", "Se", "Se", "Se", "Cd", "Cd", "Cd", "Cd", "Se", "Se", "Se", "Se", "Cd", "Cd", "Cd", "Cd", "Se", "Se", "Se", "Se", "Ge", "Ge", "Ge", "W", "W", "Ge", "Ge", "W", "W", "W", "Ge", "Ge", "Ge", "Ge", "Ge", "Ge", "Ge", "Ge", "Ge", "Ge", "Ge", "Ge", "W", "W", "W", "Ge", "Ge", "Ge", "Ge", "Ge", "Ge", "W", "W", "W"], "cartesian_positions_angstrom": [[1.95, 4.836, -17.647], [6.35, 1.987, -17.583], [0.479, 7.083, -17.544], [0.378, 2.115, -17.583], [-2.134, 7.003, -17.396], [-0.783, 4.683, -17.636], [4.621, 4.756, -17.3], [3.362, 7.107, -17.546], [3.566, 1.978, -17.503], [6.336, 3.763, -15.689], [0.703, 0.509, -15.569], [1.882, 3.07, -15.732], [0.141, 5.092, -15.136], [4.858, 1.699, -15.165], [1.952, 7.064, -15.196], [-2.164, 6.186, -12.956], [-0.184, 2.439, -12.883], [4.23, 2.372, -12.821], [2.337, 6.384, -12.77], [1.951, 3.756, -12.156], [6.451, 3.757, -11.921], [-0.052, 7.344, -11.903], [0.244, 0.062, -11.845], [2.159, 3.768, -9.425], [0.004, 7.501, -9.256], [6.475, 3.736, -9.258], [0.021, 0.002, -9.205], [2.186, 6.235, -8.431], [4.28, 2.504, -8.432], [-2.168, 6.239, -8.414], [0.008, 2.542, -8.44], [2.173, 6.273, -5.757], [4.346, 2.509, -5.757], [-2.173, 6.273, -5.757], [0.0, 2.509, -5.757], [0.0, 0.0, -4.877], [6.519, 3.764, -4.877], [0.0, 7.528, -4.877], [2.173, 3.764, -4.877], [0.0, 0.0, -2.212], [6.519, 3.764, -2.212], [0.0, 7.528, -2.212], [2.173, 3.764, -2.212], [2.173, 6.273, -1.332], [4.346, 2.509, -1.332], [-2.173, 6.273, -1.332], [0.0, 2.509, -1.332], [2.173, 6.273, 1.332], [4.346, 2.509, 1.332], [-2.173, 6.273, 1.332], [0.0, 2.509, 1.332], [0.0, 0.0, 2.212], [6.519, 3.764, 2.212], [0.0, 7.528, 2.212], [2.173, 3.764, 2.212], [0.0, 0.0, 4.877], [6.519, 3.764, 4.877], [0.0, 7.528, 4.877], [2.173, 3.764, 4.877], [2.173, 6.273, 5.757], [4.346, 2.509, 5.757], [-2.173, 6.273, 5.757], [0.0, 2.509, 5.757], [2.125, 6.298, 8.386], [4.358, 2.502, 8.402], [-2.123, 6.124, 8.487], [0.113, 2.581, 8.449], [0.065, -0.011, 8.9], [4.32, 0.033, 9.327], [2.306, 3.84, 9.389], [6.563, 3.562, 9.476], [7.67, 0.38, 11.469], [2.46, 4.286, 12.008], [4.027, 0.25, 12.015], [5.794, 3.371, 12.025], [2.85, 2.176, 13.299], [0.325, 1.34, 13.275], [-0.963, 3.418, 13.397], [6.082, 1.094, 13.492], [3.324, 6.396, 13.496], [0.743, 6.032, 13.583], [-2.661, 6.216, 13.836], [-0.719, 4.953, 15.498], [8.132, 0.164, 15.624], [3.61, 2.515, 15.721], [4.915, 4.788, 15.504], [6.523, 2.574, 15.553], [2.292, 4.922, 15.516], [2.196, 0.276, 15.68], [4.909, 0.113, 15.6], [0.75, 2.642, 15.754], [-2.088, 5.073, 17.821], [6.623, 0.032, 17.807], [2.311, 2.564, 17.954], [0.679, 5.101, 17.832], [0.745, -0.052, 17.915], [5.09, 2.564, 17.899], [3.674, 5.08, 17.843], [3.681, 0.036, 17.86], [-0.78, 2.626, 17.852], [2.283, 0.003, 20.261], [6.532, 2.582, 20.266], [2.26, 5.088, 20.14], [5.059, 0.076, 20.178], [0.619, 2.516, 20.091], [5.075, 5.052, 20.239], [8.001, 0.01, 20.159], [3.713, 2.497, 20.217], [-0.763, 5.093, 20.162]]}}], "notes_on_the_results": {"notes": ["in cell 1 the two interfaces together are rich in the semiconductor's anions, as the search could choose among a face's endings and add atoms; a real contact with fewer to draw on could have another barrier", "at electron barriers under 0.16 eV the Fermi level is inside r²SCAN's own conduction band, whose electrons may hold the barrier up", "the search could add or remove atoms at the chemical potentials given, as if from a reservoir, and the interface energy includes what that gained; had the two crystals been their only source, with pure elements left over, the same cells would give 1.44 J/m², or less if those elements reacted in turn", "the calculated gap is 0.2 to 0.4 eV narrower than the measured one"]}, "run_times": ["structure search with the learned potential PET-MAD (109 atoms): 831 s on 16 vCPUs (AMD EPYC).", "r²SCAN relaxation in our DFT code (109 atoms): 371 s on 16 vCPUs (AMD EPYC).", "r²SCAN single point in our DFT code (109 atoms): 1,165 s on 16 vCPUs (Intel Xeon)."]}